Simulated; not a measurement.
{"material": "amorphous Al₃O₃N", "defect": "interstitial Li", "method": "These results are calculated by density functional theory, in the hybrid HSE06 unless a key names another functional. The film is modelled by 6 periodic cells, with no surface, which were chosen from 12 for a low energy and a wide gap. First the learned potential PET-MAD-S 1.6 quenched them from the melt at about 60 K/ps, with springs to keep hot anions from pairing. r²SCAN then aged each by keeping whichever of over 100 local disturbances lowered it, and r²SCAN+rVV10 relaxed it to zero stress. Plain r²SCAN then relaxed its atoms once more. Each site is a random hollow of a cell. The film only relaxes about the defect, and isn't melted or annealed with it, so an impurity that was there during growth may be bonded otherwise. The search can move the defect by a bond or more, and to another place at each charge. Our plane-wave PAW DFT code relaxed each charge at fixed volume and spin, first in r²SCAN (500 eV) from distorted starts and from the neighbouring charges' structures, and then in HSE06 (450 eV) from the best of those, at the k-point (¼, ¼, ¼), with Γ too for the band edges. Spin–orbit coupling and zero-point motion are left out. Charged cells have Kumagai and Oba's correction, and vertical levels that of Gake et al., both in our own code, with the film's dielectric constants from perturbation theory in r²SCAN, at Γ in one to three of its cells.", "known_error": "In our tests, mostly on vacancies, H and main-group guests in oxides and nitrides, a site's thermodynamic level in HSE06 moved by 0.05 eV in VASP at the same structures (root mean square), by 0.2 in a cell four times as large, and by 0.2 with 60% more starts, which moved a mean of six sites by 0.1. Most hardly moved, and a few by 1 eV or more. Those starts moved HSE06's vertical levels by 0.4 eV, and formation energies in both HSE06 and r²SCAN by 0.2, apart from two sites in Si₃N₄. Where we compared them, HSE06's gaps of such cells lay from about 1.5 eV under measured ones (SiO₂ and AlN) to about 1 over (Nb₂O₅), so whether a level near an edge is in a real film's gap isn't settled.", "check_against_measurements": "We found no measured level of an identified defect in an amorphous nitride. In HSE06, eleven vertical levels in amorphous oxides were 0.9 eV from measured absorption, photoemission and detrapping energies (root mean square), which misses our bar of 0.6, though an absorption also has the attraction that these leave out. The error in a change was 1.2 eV, against 2.1 for predicting none. HSE06's thermodynamic levels in two silicate glasses failed against redox potentials in melts: under 80% of pairs were in order, and changes were worse than predicting none. A melt compensates each charge and these cells don't, and the errors follow the defect's charge, by about 1 eV for each unit.", "definitions": "A level is the Fermi level at which two relaxed charges are equal in energy, whatever barrier lies between them. A vertical level keeps the atoms of its first charge, and has no attraction between electron and hole. Each method's edges are its own highest filled and lowest empty levels of the same cell with nothing added. They can be tail states, and they and the film's own traps can lie on the miscoordinated atoms that a fast quench leaves. U is the level at which a charge gains an electron less that at which it loses one. It is given only at sites where every carrier is on or beside the defect, and the spin on the Li changes in both steps with no bond between anions made or broken, so its mean needn't be the difference of the mean levels. A carrier counts as spread if under about half of it lies in a sphere of 15 atoms' volume. So small a cell can't hold a shallow, hydrogen-like state. A state with no unpaired electron is spin-restricted. Each method has its own state of each charge, which is the lowest that it found, except that one with a spread carrier has to be 0.7 eV lower to count, and one with a carrier trapped elsewhere 0.5 eV. Charges that weren't tried can be lower, as the film itself can trap further carriers. A bond is any contact within 0.45 Å of the covalent radii's sum that no third atom bridges at over 80°. Formation energies have the Fermi level at the method's own valence edge, and exchange atoms with bcc Li. They leave out what the glass itself gained, where undoing the defect shows a gain. If the Li held all the change, its formal valence would be the charge. An atom's spin or share is that in its Voronoi cell.", "charges_tried": ["+1", "0"], "site": "3 of 6", "place_angstrom": [3.0, 7.0, 3.2], "the_host_cells_atoms_by_number_of_bonds_in_r2scan": {"Al": {"4": 30, "5": 18}, "N": {"4": 16}, "O": {"2": 2, "3": 42, "4": 4}}, "structure_before_relaxing_made_from_the_r2scan_host": {"lattice_angstrom": [[10.847, -0.147, 0.051], [-0.147, 10.408, 0.004], [0.052, 0.003, 10.588]], "positions_angstrom": {"Al1": [5.86, 2.33, 2.82], "Al2": [1.14, 2.17, 2.41], "Al3": [4.69, 9.88, 2.21], "Al4": [3.04, 9.25, 5.79], "Al5": [9.18, 1.27, 5.56], "Al6": [9.52, 7.9, 7.76], "Al7": [4.68, 2.75, 0.03], "Al8": [5.92, 0.43, 5.23], "Al9": [10.06, 4.05, 5.0], "Al10": [2.42, 0.37, 0.4], "Al11": [1.99, 4.56, 0.81], "Al12": [1.47, 9.47, 2.86], "Al13": [9.42, 0.14, 8.49], "Al14": [7.47, 4.76, 3.58], "Al15": [8.58, 6.96, 5.3], "Al16": [4.9, 5.18, 2.05], "Al17": [6.89, 4.05, 8.96], "Al18": [5.64, 7.98, 4.81], "Al19": [2.44, 7.37, 8.73], "Al20": [6.34, 5.87, 6.72], "Al21": [0.89, 0.47, 5.05], "Al22": [10.2, 4.46, 2.13], "Al23": [5.68, 1.52, 8.08], "Al24": [4.37, 9.82, 9.83], "Al25": [8.96, 5.16, 7.71], "Al26": [10.89, 2.48, 7.29], "Al27": [6.15, 7.39, 1.9], "Al28": [7.28, 9.1, 10.59], "Al29": [8.81, 2.18, 2.23], "Al30": [2.03, 5.33, 3.52], "Al31": [9.88, 5.41, 10.22], "Al32": [7.65, 1.55, 0.05], "Al33": [7.11, 3.13, 5.82], "Al34": [10.86, 2.39, 10.4], "Al35": [1.05, 7.64, 5.66], "Al36": [4.49, 4.1, 4.77], "Al37": [3.51, 6.43, 6.39], "Al38": [8.67, 9.84, 3.88], "Al39": [9.2, 7.65, 2.17], "Al40": [1.35, 4.98, 6.85], "Al41": [6.47, 8.73, 7.71], "Al42": [3.14, 1.87, 6.47], "Al43": [3.14, 7.53, 0.86], "Al44": [1.42, 9.88, 8.01], "Al45": [0.61, 7.22, 1.1], "Al46": [10.03, 10.27, 1.04], "Al47": [3.24, 3.97, 8.44], "Al48": [5.34, 6.79, 9.55], "N49": [9.84, 6.17, 1.33], "N50": [2.04, 6.25, 1.81], "N51": [10.41, 4.31, 6.87], "N52": [2.11, 8.34, 7.2], "N53": [4.8, 6.65, 0.9], "N54": [2.94, 9.36, 1.62], "N55": [2.71, 5.7, 8.02], "N56": [0.28, 4.31, 0.18], "N57": [7.26, 4.31, 7.17], "N58": [1.93, 5.99, 5.39], "N59": [0.84, 1.2, 0.79], "N60": [6.37, 2.37, 9.6], "N61": [6.18, 3.52, 4.22], "N62": [-0.07, 8.85, 1.8], "N63": [8.71, -0.05, 10.26], "N64": [1.57, 9.09, 4.64], "O65": [4.05, 1.11, 0.27], "O66": [1.88, 3.29, 7.37], "O67": [5.08, 3.45, 1.61], "O68": [7.68, 0.53, 4.61], "O69": [6.18, 9.21, 5.92], "O70": [4.01, 10.74, 5.91], "O71": [8.46, 3.96, 2.39], "O72": [9.21, 0.36, 2.44], "O73": [1.53, 0.82, 3.41], "O74": [4.01, 7.81, 5.34], "O75": [1.78, 0.65, 6.67], "O76": [6.71, 6.66, 5.12], "O77": [5.5, 5.04, 9.3], "O78": [10.02, 6.49, 8.78], "O79": [7.69, 8.11, 1.38], "O80": [3.37, 2.87, 5.1], "O81": [7.11, 1.71, 1.76], "O82": [9.13, 1.43, 7.29], "O83": [5.59, 9.62, 0.63], "O84": [3.95, 8.03, 9.59], "O85": [6.5, 5.83, 2.6], "O86": [10.93, 1.62, 8.85], "O87": [5.53, 8.53, 3.12], "O88": [6.33, 1.68, 6.46], "O89": [3.89, 5.17, 3.5], "O90": [9.89, 10.2, 5.06], "O91": [8.23, 9.2, 7.74], "O92": [0.24, 4.96, 3.65], "O93": [4.14, 2.42, 7.94], "O94": [1.62, 7.53, 10.26], "O95": [5.42, 7.16, 7.59], "O96": [10.42, 2.67, 2.74], "O97": [10.18, 7.5, 6.08], "O98": [-0.25, 9.47, 8.3], "O99": [6.72, 7.94, 9.44], "O100": [3.24, 3.76, 10.23], "O101": [8.67, 2.87, 5.01], "O102": [8.14, 6.7, 7.09], "O103": [2.55, 10.19, 9.34], "O104": [8.51, 4.61, 9.43], "O105": [8.79, 5.36, 4.62], "O106": [0.13, 2.18, 5.47], "O107": [5.47, 10.18, 8.47], "O108": [4.74, 5.15, 6.16], "O109": [8.63, 8.07, 3.82], "O110": [5.2, 0.76, 3.4], "O111": [9.16, 2.33, 0.44], "O112": [2.15, 3.59, 2.28], "Li113": [3.0, 7.0, 3.2]}}, "gap_in_hse06_ev": 4.9, "gap_in_r2scan_ev": 3.96, "levels": [{"charges": "+1/0", "above_valence_edge_in_hse06_ev": 4.58, "below_conduction_edge_in_hse06_ev": 0.31, "above_valence_edge_in_r2scan_ev": 3.83, "notes_on_hse06": ["Here a carrier lies mainly on the film's atoms beyond the defect's first neighbours at charge 0, in a trap that the film has anyway or that the defect made."]}], "states_in_hse06": [{"charge": "+1", "unpaired_electrons": 0, "lowest_of_the_charges_tried_at_fermi_levels": "below 4.58 eV", "formation_energy_in_r2scan_ev": -3.36, "correction_included_in_hse06_ev": 0.26, "bonds_of_the_added_Li": "O at 1.88, N at 2.27, N at 2.30, O at 2.33, N at 2.40 Å", "unpaired_electrons_tried_in_either_method": [0], "starts": {"HSE06": 1, "r²SCAN": 7}, "largest_force_ev_per_angstrom": 0.017, "relaxed_positions_of_atoms_that_moved_over_0.15_angstrom": {"Al30": [2.0, 5.13, 3.51], "Li113": [3.01, 7.33, 3.82]}}, {"charge": "0", "unpaired_electrons": 1, "carriers": "some trapped elsewhere in the film", "lowest_of_the_charges_tried_at_fermi_levels": "above 4.58 eV", "formation_energy_in_r2scan_ev": 0.47, "bonds_of_the_added_Li": "O at 1.86, N at 1.96, N at 2.17, N at 2.28 Å", "atoms_with_most_spin": [{"atom": "Al11", "spin": 0.43, "from_the_added_atom_angstrom": 4.5, "bonds": "O at 1.80, O at 1.83, N at 1.87 Å"}, {"atom": "Al16", "spin": 0.12, "from_the_added_atom_angstrom": 3.5, "bonds": "O at 1.79, O at 1.82, N at 1.87, O at 1.87 Å"}], "unpaired_electrons_tried_in_either_method": [1], "starts": {"HSE06": 2, "r²SCAN": 12}, "largest_force_ev_per_angstrom": 0.017, "relaxed_positions_of_atoms_that_moved_over_0.15_angstrom": {"Al11": [2.14, 4.43, 0.68], "Al16": [4.75, 5.19, 1.94], "Al43": [3.09, 7.54, 1.0], "N50": [1.97, 6.79, 2.35], "O75": [1.89, 0.53, 6.63], "O94": [1.67, 7.4, 10.39], "O100": [3.21, 3.46, 10.09], "Li113": [2.92, 7.46, 3.92]}}]}